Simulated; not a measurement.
{"formula": "Mg7Rh3", "space_group": "C2/m", "property": "orbital make-up of the electronic states", "method": {"name": "r²SCAN, with Löwdin's projections of the states", "program": "our DFT code", "known_error": "In our tests on 61 crystals, our DFT code and VASP agreed within 0.05 eV on a centre and 1 point on a share nine times in ten, but another choice of orbitals often changes a share by 10 to 60% of itself, and typically moves a centre by 0.1 eV, or by 0.3 for an early metal's d and 0.7 for a metal's p."}, "notes": ["Our DFT code projects the states on free atoms' orbitals, made orthogonal by Löwdin's method, and our own script averages over energy, so counts and shares are approximate.", "A shell's centre is the mean energy of the middle 80% of its filled states, over all its element's atoms, and its marks are the means around their 10% and 90% points. Its count includes its share of the bonds, so a formally empty shell has one too.", "Energies are from the Fermi level, and states are counted down to −12 eV. A shell may have gaps between its marks, so its centre is a mean and needn't be a level. Weight in a distant band can pull a mark far out, and the centre too.", "Densities of states are of both spins, and are converged to about 5%, except beside narrow peaks and in dips. Those at the Fermi level are averaged over about 0.1 eV, so beside a steep edge they take in its tail."], "caution": "Some of these results are doubtful; see the notes after them.", "structure": {"cell": {"a": 13.939, "b": 4.416, "c": 5.601, "beta": 98.05}, "sites": [["Mg", "2a", 0, 0, 0], ["Mg", "4i", 0.2049, 0, 0.6517], ["Mg", "4i", 0.3692, 0, 0.1102], ["Mg", "4i", 0.4142, 0, 0.6368], ["Rh", "2c", 0, 0, 0.5], ["Rh", "4i", 0.1837, 0, 0.1619]], "relaxed_in": "r²SCAN", "starting_structure": "a calculated one from the Alexandria database"}, "values": {"filled_shells": {"Rh 4d": {"electrons_per_atom": 9.0, "centre_eV": -2.19, "lower_mark_eV": -3.3, "upper_mark_eV": -1.2}}, "states_at_the_fermi_level_per_eV_per_atom": 0.46, "mean_states_per_eV_per_atom_in_ranges_from_the_fermi_level": {"−1.5 to 0 eV": 0.47, "−0.3 to 0 eV": 0.34, "0 to 0.3 eV": 0.45, "0 to 1.5 eV": 0.36}, "shares_at_the_fermi_level_percent": {"Rh 4d": 39, "the rest": 61}, "states_at_the_fermi_level_per_eV_per_atom_of_its_element": {"Rh 4d": 0.59}}, "ground_state": {"method": "r²SCAN", "program": "our DFT code", "energy_above_hull_meV_per_atom": 52, "magnetic_order": "none"}, "notes_on_the_results": {"notes": ["Within 1.5 eV of the Fermi level the density of states, per eV and atom and averaged over about 0.1 eV, is highest (1.01) at the lower end of that range. Within 1.5 eV of the Fermi level it is lowest (0.27) at +1.40 eV.", "The rest of the states lies in shells that aren't named, such as most elements' outer s, or in no orbital, as between the atoms. At the Fermi level it is so large that the named shells are a poor description. Most metals' empty p shells aren't projected on, so their neighbours' counts and shares take in part of that weight."]}, "run_times": {"this_property": ["Our DFT code, r²SCAN single point with density of states (10 atoms, 567 k-points, 3,072-point k-mesh for the density of states): 57 s on 16 vCPUs (AMD EPYC)."]}}